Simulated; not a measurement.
{"formula": "K3SiSe3", "space_group": "C2/m", "property": "Bader charges", "method": {"name": "r²SCAN+rVV10, with Bader's analysis of the density", "program": "our DFT code", "known_error": "In our tests on over 100 crystals, our DFT code's and VASP's mean charges of an element differed by 0.01 e in the median, and by about 0.3 e at most, in perchlorates, where our DFT code's match a calculation with all the electrons."}, "notes": ["A Bader charge is not an oxidation state: in a salt it's usually smaller, and in an alloy it also counts how the atoms share the space.", "Our own script averages the atoms' charges, and gives any maximum of the density on a bond between two like atoms of a non-metal or metalloid to those atoms.", "The remaining notes are on the crystal's structure and ground state.", "The gap in r²SCAN+rVV10 is typically 20 to 30% too narrow, by our tests."], "caution": "The crystal's structure or ground state is in some doubt; see the notes after the results.", "structure": {"cell": {"a": 8.934, "b": 12.675, "c": 8.303, "beta": 116.54}, "sites": [["K", "4e", 0.25, 0.25, 0], ["K", "4h", 0, 0.1645, 0.5], ["K", "4i", 0.2846, 0, 0.3179], ["Si", "4i", 0.3871, 0, 0.852], ["Se", "4i", 0.1369, 0, 0.8672], ["Se", "8j", 0.0961, 0.3526, 0.297]], "relaxed_in": "r²SCAN+rVV10", "starting_structure": "a calculated one, made by putting other elements into a structure from the Materials Project or the Crystallography Open Database and relaxing it with the learned potential PET-OMat"}, "values": {"mean_charges_e": {"K": 0.8, "Si": 1.66, "Se": -1.36}, "mean_basin_volumes_Å3": {"K": 22.6, "Si": 11.2, "Se": 43.7}}, "ground_state": {"method": "r²SCAN+rVV10", "program": "our DFT code", "energy_above_hull_meV_per_atom": 0, "magnetic_order": "none"}, "notes_on_the_results": {"notes": ["The remaining notes are on the crystal's structure and ground state.", "Learned potentials relaxed some other structures of this formula and put them higher, and DFT didn't calculate them, so one may still be lower."]}, "run_times": {"this_property": ["Our DFT code, r²SCAN+rVV10 single point with Bader charges (14 atoms, 84 k-points): 12 s on 16 vCPUs (AMD EPYC)."]}}